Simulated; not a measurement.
{"series": "H beside Mg on the Ga site of GaN in a stack of Si₃N₄ on the polar faces of GaN, by its depth at interface 1, the Ga face, (0001), of GaN under Si₃N₄", "what_changes": "its depth, and with it the local bonds and strain, which differ from site to site", "about": "These values are gathered from the members' own records, and the series may have further members that aren't given here. A pair of members is compared in the methods that have both. The methods disagree on it if two put it in opposite orders, each by more than any stated margin, and it's otherwise too close to tell if one is within that margin. Signs are counted likewise. A percentage is null where the mean size is within the margin. Agreement between methods doesn't show that they're right.", "quantities": [{"quantity": "the binding energy against the free atoms or radicals, in eV, with the Fermi level at mid-gap in GaN", "methods_and_checks": ["Plane-wave PAW DFT, with waves that fade out about a cutoff of 510 eV and end at 561, the one k-point (¼, ¼, ¼) and 0.01 eV of Gaussian smearing. The meta-GGA r²SCAN and the screened hybrid HSE06 each relaxed all the atoms, at a fixed lattice. The learned potential PET-MAD proposed the forms. Each defect is in its lowest held charge, and a group such as OH is whole unless a note says otherwise. A layer's band edges are calculated apart, in the same functional on a k-mesh, and lined up by the potential at its inner atoms. They are the bulk material's, and lack a thin layer's confinement, though a monolayer's are those of the lone sheet. A crystal's have r²SCAN's shift from spin–orbit coupling, which nothing else has, and a glass's lie in the tails of its bands. Against 10 measured activation energies of H₂'s reaction with dangling bonds and of the H's loss, with zero-point terms, HSE06 was 0.35 eV off on average (16% of their size). That missed our marks, but beat predicting no change between like cases. The others' mean misses were: HISS 0.36 eV (17%), r²SCAN 0.39 eV (18%). At the Si and Ge of a channel, its barriers counted from H₂ in the gas were on average 0.33 eV too low (21%), and its energies to free an H atom 0.48 eV too high (18%). Some of the measured barriers count from H₂ dissolved in the oxide, which could move that first error by 0.1 eV (6%) either way. Those are all in Si, SiGe, SiC or SiO₂, and no other material's, passivant's or step's energy was checked. r²SCAN's anharmonic X–H stretches were on average 2.6% from 12 measured ones, some of them on free surfaces. That failed our check, as it did no better between like cases than predicting no change. Against 10 measured levels of dangling bonds at Si and SiC under SiO₂, HSE06 was 0.58 eV off on average (28% of the gap). That failed our check, as it did no better between like cases than predicting no change. On Si its +1/0 levels were on average 0.31 eV too low (28%), and its 0/−1 levels 0.13 eV too high (12%). On SiC those of a C adatom over a second-layer C, which may not be the measured centre, were 2.01 eV too high (62%). On the hollow site, which was tried afterwards, its +1/0 level was 0.43 eV too low (13%), and its 0/−1 level 0.92 eV too high (28%). Against 46 measured levels of main-group defects in bulk crystals, placed in the middle of such stacks' channels, HSE06 gave a value for 43, and was 0.13 eV off on average (7% of the gap). That missed our marks, but beat predicting no change between like cases. Against 24 measured levels of transition metals placed likewise, HSE06 was 0.18 eV off on average (13% of the gap). That passed our check. Against 9 measured levels in insulators, which are less surely assigned, HSE06 gave a value for 7, and was 0.54 eV off on average (8% of the insulator's calculated gap), mostly too low. That missed our marks, but beat predicting no change between like cases. Against 36 measured valence offsets at insulators, HSE06 was 0.73 eV off on average (36% of their size), mostly too low. That missed our marks, but beat predicting no change between like cases. HSE06's isotropic hyperfine couplings were a median of 22% from 9 measured ones. That missed our marks, but beat predicting no change between like cases. For Si₃N₄ on the polar faces of GaN, the HSE06 barrier for holes from amorphous Si₃N₄ into GaN, at its (0001) face, is 0.10 eV (23%) over the median of 4 laboratories' measurements, which span 1.6 eV. For Si₃N₄ on the polar faces of GaN, the HSE06 barrier for holes from GaN into amorphous Si₃N₄, at its (000-1) face, is 0.51 eV (11% of the latter layer's calculated gap) under the median of 2 laboratories' measurements. At the nitride's K centre (a dangling bond on Si with three N behind it), HSE06 had the neutral's spin on that Si, as measured, at 6 of 6 sites, and the measured negative U at 2 of 6 sites (with no value at 1). The mean of its two levels was 1.22 eV too low (27% of the gap). This is no independent check. "], "members": [{"member": "at a depth of 0.9 Å (Ga149, which was bonded to four N)", "note": "At mid-gap HSE06 has the charge −1 when bare, and 0 with the passivant.", "HSE06": 4.1, "HISS": 4.19, "r²SCAN": 3.96}, {"member": "at a depth of 3.2 Å (Ga120, which was bonded to four N)", "note": "At mid-gap HSE06 has the charge −1 when bare, and 0 with the passivant.", "HSE06": 3.68, "HISS": 3.74, "r²SCAN": 3.55}, {"member": "at a depth of 5.9 Å (Ga89, which was bonded to four N)", "note": "At mid-gap HSE06 has the charge −1 when bare, and 0 with the passivant.", "HSE06": 2.34, "HISS": 2.37, "r²SCAN": 2.2}], "agreement": {"margin": 0.05, "all methods": {"on_each_member's_sign": {"agree": 3, "disagree": 0}, "on_each_pair's_order": {"agree": 3, "disagree": 0}}, "HISS against HSE06": {"on_each_member's_sign": {"agree": 3, "disagree": 0}, "on_each_pair's_order": {"agree": 3, "disagree": 0}, "mean_difference": 0.06, "mean_absolute_difference_as_percent_of_the_mean_size": 1.8, "mean_absolute_difference_in_changes_between_members_as_percent_of_their_mean_size": 3.4}, "r²SCAN against HSE06": {"on_each_member's_sign": {"agree": 3, "disagree": 0}, "on_each_pair's_order": {"agree": 3, "disagree": 0}, "mean_difference": -0.137, "mean_absolute_difference_as_percent_of_the_mean_size": 4.1, "mean_absolute_difference_in_changes_between_members_as_percent_of_their_mean_size": 0.6}}}, {"quantity": "the energy that passivation takes up, in eV, with atoms exchanged with their elements and the Fermi level at mid-gap in GaN", "methods_and_checks": ["Plane-wave PAW DFT, with waves that fade out about a cutoff of 510 eV and end at 561, the one k-point (¼, ¼, ¼) and 0.01 eV of Gaussian smearing. The meta-GGA r²SCAN and the screened hybrid HSE06 each relaxed all the atoms, at a fixed lattice. The learned potential PET-MAD proposed the forms. Each defect is in its lowest held charge, and a group such as OH is whole unless a note says otherwise. A layer's band edges are calculated apart, in the same functional on a k-mesh, and lined up by the potential at its inner atoms. They are the bulk material's, and lack a thin layer's confinement, though a monolayer's are those of the lone sheet. A crystal's have r²SCAN's shift from spin–orbit coupling, which nothing else has, and a glass's lie in the tails of its bands. Against 10 measured activation energies of H₂'s reaction with dangling bonds and of the H's loss, with zero-point terms, HSE06 was 0.35 eV off on average (16% of their size). That missed our marks, but beat predicting no change between like cases. The others' mean misses were: HISS 0.36 eV (17%), r²SCAN 0.39 eV (18%). At the Si and Ge of a channel, its barriers counted from H₂ in the gas were on average 0.33 eV too low (21%), and its energies to free an H atom 0.48 eV too high (18%). Some of the measured barriers count from H₂ dissolved in the oxide, which could move that first error by 0.1 eV (6%) either way. Those are all in Si, SiGe, SiC or SiO₂, and no other material's, passivant's or step's energy was checked. r²SCAN's anharmonic X–H stretches were on average 2.6% from 12 measured ones, some of them on free surfaces. That failed our check, as it did no better between like cases than predicting no change. Against 10 measured levels of dangling bonds at Si and SiC under SiO₂, HSE06 was 0.58 eV off on average (28% of the gap). That failed our check, as it did no better between like cases than predicting no change. On Si its +1/0 levels were on average 0.31 eV too low (28%), and its 0/−1 levels 0.13 eV too high (12%). On SiC those of a C adatom over a second-layer C, which may not be the measured centre, were 2.01 eV too high (62%). On the hollow site, which was tried afterwards, its +1/0 level was 0.43 eV too low (13%), and its 0/−1 level 0.92 eV too high (28%). Against 46 measured levels of main-group defects in bulk crystals, placed in the middle of such stacks' channels, HSE06 gave a value for 43, and was 0.13 eV off on average (7% of the gap). That missed our marks, but beat predicting no change between like cases. Against 24 measured levels of transition metals placed likewise, HSE06 was 0.18 eV off on average (13% of the gap). That passed our check. Against 9 measured levels in insulators, which are less surely assigned, HSE06 gave a value for 7, and was 0.54 eV off on average (8% of the insulator's calculated gap), mostly too low. That missed our marks, but beat predicting no change between like cases. Against 36 measured valence offsets at insulators, HSE06 was 0.73 eV off on average (36% of their size), mostly too low. That missed our marks, but beat predicting no change between like cases. HSE06's isotropic hyperfine couplings were a median of 22% from 9 measured ones. That missed our marks, but beat predicting no change between like cases. For Si₃N₄ on the polar faces of GaN, the HSE06 barrier for holes from amorphous Si₃N₄ into GaN, at its (0001) face, is 0.10 eV (23%) over the median of 4 laboratories' measurements, which span 1.6 eV. For Si₃N₄ on the polar faces of GaN, the HSE06 barrier for holes from GaN into amorphous Si₃N₄, at its (000-1) face, is 0.51 eV (11% of the latter layer's calculated gap) under the median of 2 laboratories' measurements. At the nitride's K centre (a dangling bond on Si with three N behind it), HSE06 had the neutral's spin on that Si, as measured, at 6 of 6 sites, and the measured negative U at 2 of 6 sites (with no value at 1). The mean of its two levels was 1.22 eV too low (27% of the gap). This is no independent check. "], "members": [{"member": "at a depth of 0.9 Å (Ga149, which was bonded to four N)", "note": "At mid-gap HSE06 has the charge −1 when bare, and 0 with the passivant.", "HSE06": -1.84, "HISS": -1.93, "r²SCAN": -1.63}, {"member": "at a depth of 3.2 Å (Ga120, which was bonded to four N)", "note": "At mid-gap HSE06 has the charge −1 when bare, and 0 with the passivant.", "HSE06": -1.42, "HISS": -1.48, "r²SCAN": -1.21}, {"member": "at a depth of 5.9 Å (Ga89, which was bonded to four N)", "note": "At mid-gap HSE06 has the charge −1 when bare, and 0 with the passivant.", "HSE06": -0.08, "HISS": -0.1, "r²SCAN": 0.14}], "agreement": {"margin": 0.05, "all methods": {"on_each_member's_sign": {"agree": 2, "disagree": 1}, "on_each_pair's_order": {"agree": 3, "disagree": 0}}, "HISS against HSE06": {"on_each_member's_sign": {"agree": 3, "disagree": 0}, "on_each_pair's_order": {"agree": 3, "disagree": 0}, "mean_difference": -0.0567, "mean_absolute_difference_as_percent_of_the_mean_size": 5.1, "mean_absolute_difference_in_changes_between_members_as_percent_of_their_mean_size": 4.0}, "r²SCAN against HSE06": {"on_each_member's_sign": {"agree": 2, "disagree": 1}, "on_each_pair's_order": {"agree": 3, "disagree": 0}, "mean_difference": 0.213, "mean_absolute_difference_as_percent_of_the_mean_size": 19.2, "mean_absolute_difference_in_changes_between_members_as_percent_of_their_mean_size": 0.6}}}]}